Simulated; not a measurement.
{"title": "Later ligand exchange, on amorphous SiO₂ with 4.1 OH per nm²: first TaCl₅ binds at O–H and loses Cl as HCl; then the grafted group loses Cl as HCl to another O–H; and in this step the grafted group loses Cl as HCl to another O–H", "sort": "later ligand exchange", "process": "Steps of this sort occur in a precursor's half-cycle of atomic layer deposition. These molecules and this surface are one of many combinations that were calculated for comparison, and need not be a working process.", "equation": "O–H* + (O)₂TaCl₃* → (O)₃TaCl₂* + HCl", "notation": "A star marks what is bound to the surface. The atoms before a grafted atom count the surface's hydrogens that its ligands have taken, and it may be bonded to more.", "surface": "amorphous SiO₂ with 4.1 OH per nm², carrying the product of O–H* + TaCl₅ → O–TaCl₄* + HCl, and then of O–H* + O–TaCl₄* → (O)₂TaCl₃* + HCl. Its Ta atom is bonded to two O of the face's own", "molecules": ["TaCl₅, tantalum pentachloride", "HCl, hydrogen chloride"], "series": [{"series": "on several surfaces: first TaCl₅ binds at X–H and loses Cl as HCl; then the grafted group loses Cl as HCl to another X–H; and in this step the grafted group loses Cl as HCl to another X–H", "what_changes": "the surface", "here": "amorphous SiO₂ with 4.1 OH per nm²"}, {"series": "on amorphous SiO₂ with 4.1 OH per nm²: first MCl₅ binds at O–H and loses Cl as HCl; then the grafted group loses Cl as HCl to another O–H; and in this step the grafted group loses Cl as HCl to another O–H", "what_changes": "the central atom M", "here": "Ta"}, {"series": "on amorphous SiO₂ with 4.1 OH per nm²: first TaL₅ binds at O–H and loses L as HL; then the grafted group loses L as HL to another O–H; and in this step the grafted group loses L as HL to another O–H", "what_changes": "the ligand L", "here": "Cl"}, {"series": "on amorphous SiO₂ with 4.1 OH per nm²: TaCl₅ loses one Cl after another, the first as it arrives from the gas", "what_changes": "the number of ligands already lost", "here": 2}], "method": {"slab": "The slab was cut from a glass that the learned potential PET-MAD-S 1.6 quenched from the melt, and that r²SCAN+rVV10 relaxed to zero stress. Its lower part is held, and the cut bonds there are capped with H or OH. That potential chose which silanols to condense, and annealed the top, and r²SCAN+rVV10 then chose among several forms. This is one patch of 1.5 nm² of one glass, whose sites differ from each other and from other patches'. It has strained small rings, and hollows about 5 Å deep. The first exchange was kept to silanols with another Si's within 3.2 Å, so that a second is in reach. For this record DFT relaxed all but the 34 held atoms of the slab's 103 (TaSi₂₉H₁₀O₆₀Cl₃), in a periodic cell of 12.05 by 12.04 Å at 91° (1.45 nm²) that is 25 Å high.", "dft": "Plane-wave PAW DFT in our DFT code, with a cutoff of 540 eV (around which the plane waves fade out), the Γ point alone, Gaussian smearing of 0.01 eV and a dipole correction. Each gas is one molecule in a box, at the same cutoff. Structures were converged on r²SCAN+rVV10's own forces, to 0.03 eV/Å unless a doubt says otherwise, by our optimiser, in which a learned potential only chooses the next point. Each energy is then a single point with a search for lower electronic states, magnetic ones included. The values in HSE06-D3(BJ), rev-vdW-DF2, RPBE and ωB97M-V are such single points on r²SCAN+rVV10's structures, and not those methods' own minima or saddles. RPBE has no dispersion term, so can put a state that dispersion binds, as it does a large adsorbed molecule, far too high.", "search": "Paths were searched with the potential PET-MAD (PET-MAD-S 1.6, learned from r²SCAN without spin), with D3(BJ) added. From 9 choices of reacting atoms it relaxed 215 poses with the bonds half made, tried to climb from 27 of them to saddles, and drove the bonds from 20 other starts, and found 42 paths, repeats included. A second learned potential made 153 further searches for saddles. 5 of the lowest paths were then tried in DFT. The record gives one that runs downhill from the gas if there is one, and otherwise the lowest, preferring those without side reactions. Each saddle has a negative curvature in DFT, and was followed down on both sides. A lower path, or another reaction altogether, may exist.", "zero_point_terms": "They are harmonic, from the vibrations of 9 atoms at and around the reacting bonds, with all the others held. Each is for r²SCAN+rVV10's own states, and needn't suit a method whose value is between others.", "warnings": "The optimiser's points go through the program's interface for dynamics, which can warn of a trajectory's energy whenever the search jumps to an unrelated structure. A real change of electronic state at a given structure shows against its single point, and is then listed as a doubt."}, "known_errors": ["This sort of step missed our check against measurements. Against 4 measured apparent activation energies, of silanes with silica's OH and of water with Al–CH₃, with zero-point terms added, r²SCAN+rVV10 was off by 0.27 eV on average (31% of their mean size), and too low in 2. On the same structures the error was 0.26 eV (30%) in HSE06-D3(BJ), 0.28 eV (33%) in rev-vdW-DF2, 0.48 eV (56%) in RPBE. Of 5 differences over 0.3 eV between those cases, r²SCAN+rVV10 had the right sign in 3, and was off by 0.45 eV (55%) on average. One reference was measured in supercritical CO₂, and one is our slope through two measured rates. No barrier of a metal precursor, or on a nitride, was checked. As a rough test of energies, one molecule's ligand exchanges in r²SCAN+rVV10 released this share of a whole cycle's measured heat, which includes the film's condensation: 72% for Al₂O₃.", "In 97 random steps of this kind, searched with one potential, a second search with twice the tries found a path more than 0.1 eV lower, or one with no barrier, in 16, where barriers averaged 0.9 eV. Three slower ones hadn't ended, and neither search can find a mechanism that wasn't among its routes.", "On our structures, mostly of non-metals, VASP's single points repeated 133 of r²SCAN+rVV10's barriers to 0.008 eV on average (1% of their mean size), and 159 reaction energies to 0.012 eV (1%). A finer k-mesh moved such values by under 0.01 eV on average (under 1%), and by 0.17 eV at most.", "Energies are electronic ones, extrapolated to no smearing, with no zero-point, thermal or entropy terms and no spin–orbit coupling. They hold for this slab and coverage, and the slab's size wasn't varied for this case."], "doubts": ["Some of these results are doubtful; see the notes after them."], "reacting_bonds": {"site_and_mechanism": "at an OH bonded to one Si, with that group's own hydrogen", "bonds_to_form": ["H99–Cl101", "Ta100–O98"], "bonds_to_break": ["O98–H99"], "bonds_free_to_break_or_stay": ["Ta100–Cl101"]}, "outcome": "One saddle was found on the path.", "values": [{"quantity": "barrier", "definition": "The energy of the saddle less that of the surface before the step.", "eV": {"r²SCAN+rVV10": 1.13, "HSE06-D3(BJ)": 1.21, "rev-vdW-DF2": 1.04, "RPBE": 1.3, "ωB97M-V": 1.24}, "agreement": "The slab's 4 methods with dispersion span 0.20 eV, or 18% of r²SCAN+rVV10's value.", "zero_point_term_to_add_eV": {"r²SCAN+rVV10": -0.12}}, {"quantity": "reverse barrier", "definition": "The energy of the saddle less that of the path's end.", "eV": {"r²SCAN+rVV10": 0.48, "HSE06-D3(BJ)": 0.57, "rev-vdW-DF2": 0.5, "RPBE": 0.55, "ωB97M-V": 0.62}, "agreement": "The slab's 4 methods with dispersion span 0.14 eV, or 29% of r²SCAN+rVV10's value.", "zero_point_term_to_add_eV": {"r²SCAN+rVV10": -0.03}}, {"quantity": "reaction energy", "definition": "The energy of the products apart less that of the surface before the step. It's negative where the step releases energy. The surface after was relaxed from this path's end, and may not be in its lowest form.", "eV": {"r²SCAN+rVV10": 0.93, "HSE06-D3(BJ)": 0.93, "rev-vdW-DF2": 0.79, "RPBE": 0.66, "ωB97M-V": 0.89}, "agreement": "The slab's 4 methods with dispersion agree on the sign, and span 0.14 eV, or 15% of r²SCAN+rVV10's value. RPBE, without dispersion, has the same sign as r²SCAN+rVV10.", "zero_point_term_to_add_eV": {"r²SCAN+rVV10": -0.14}}, {"quantity": "reaction energy before anything leaves", "definition": "The energy of the path's end less that of the surface before the step.", "eV": {"r²SCAN+rVV10": 0.65, "HSE06-D3(BJ)": 0.64, "rev-vdW-DF2": 0.55, "RPBE": 0.76, "ωB97M-V": 0.62}, "agreement": "The slab's 4 methods with dispersion agree on the sign, and span 0.10 eV, or 15% of r²SCAN+rVV10's value. RPBE, without dispersion, has the same sign as r²SCAN+rVV10.", "zero_point_term_to_add_eV": {"r²SCAN+rVV10": -0.1}}, {"quantity": "desorption energy of what leaves", "definition": "The energy of the products apart less that of the path's end. It includes the surface's relaxation afterwards, and no barrier to it was searched for.", "eV": {"r²SCAN+rVV10": 0.28, "HSE06-D3(BJ)": 0.29, "rev-vdW-DF2": 0.24, "RPBE": -0.1, "ωB97M-V": 0.27}, "agreement": "The slab's 4 methods with dispersion agree on the sign, and span 0.05 eV, or 18% of r²SCAN+rVV10's value. RPBE, without dispersion, has the opposite sign to r²SCAN+rVV10.", "zero_point_term_to_add_eV": {"r²SCAN+rVV10": -0.04}}], "rate_constants": {"about": "log₁₀ of rates in s⁻¹ over one saddle at one site, by harmonic transition-state theory. Each takes its method's energies, and r²SCAN+rVV10's quantum vibrations of the atoms that the zero-point terms cover, with those under 50 cm⁻¹ raised to that. The spread is that of the methods with dispersion. It isn't the whole error, since tunnelling, other paths, anharmonic motion and the other atoms' entropy are left out. None is given where a barrier is too low for the theory, or from a molecule that the method binds by under 3kT. They haven't been checked against measurements, and aren't rates of growth or etching.", "tables": [{"of": "From the surface before the step over the saddle.", "rates": [{"celsius": 100, "log10_per_second": {"r²SCAN+rVV10": -1.5, "HSE06-D3(BJ)": -2.5, "rev-vdW-DF2": -0.3, "RPBE": -3.8, "ωB97M-V": -2.9}, "spread_in_decades": 2.6}, {"celsius": 200, "log10_per_second": {"r²SCAN+rVV10": 1.4, "HSE06-D3(BJ)": 0.6, "rev-vdW-DF2": 2.3, "RPBE": -0.4, "ωB97M-V": 0.3}, "spread_in_decades": 2.0}, {"celsius": 300, "log10_per_second": {"r²SCAN+rVV10": 3.3, "HSE06-D3(BJ)": 2.6, "rev-vdW-DF2": 4.0, "RPBE": 1.8, "ωB97M-V": 2.3}, "spread_in_decades": 1.7}, {"celsius": 400, "log10_per_second": {"r²SCAN+rVV10": 4.6, "HSE06-D3(BJ)": 4.0, "rev-vdW-DF2": 5.3, "RPBE": 3.3, "ωB97M-V": 3.8}, "spread_in_decades": 1.5}]}, {"of": "Backwards from the path's end over the saddle. The molecule can desorb instead, so this doesn't rank gases by how readily they react.", "rates": [{"celsius": 100, "log10_per_second": {"r²SCAN+rVV10": 5.4, "HSE06-D3(BJ)": 4.2, "rev-vdW-DF2": 5.2, "RPBE": null, "ωB97M-V": 3.6}, "spread_in_decades": 1.8}, {"celsius": 200, "log10_per_second": {"r²SCAN+rVV10": 6.7, "HSE06-D3(BJ)": 5.7, "rev-vdW-DF2": 6.5, "RPBE": null, "ωB97M-V": 5.2}, "spread_in_decades": 1.5}, {"celsius": 300, "log10_per_second": {"r²SCAN+rVV10": 7.5, "HSE06-D3(BJ)": 6.7, "rev-vdW-DF2": 7.3, "RPBE": null, "ωB97M-V": 6.3}, "spread_in_decades": 1.2}, {"celsius": 400, "log10_per_second": {"r²SCAN+rVV10": 8.0, "HSE06-D3(BJ)": 7.4, "rev-vdW-DF2": 7.9, "RPBE": null, "ωB97M-V": 7.0}, "spread_in_decades": 1.0}]}]}, "notes": ["A separate search over sites and conformers found no product of this equation alone that lies more than 0.05 eV below this path's."], "states": {"about": "All of these are r²SCAN+rVV10's, unless a key names another method. An atom's number is its place in the cell, and a bonded neighbour is any atom within about 1.3 times the sum of the covalent radii, which at a saddle can be a mere contact. Energies count from the surface before the step, with any arriving gas far away. An imaginary wavenumber is from DFT's curvature along a direction that the optimiser's model gave, so its size is a lower limit. Stiff vibrations are the harmonic ones above 1300 cm⁻¹, of the atoms around the reacting bonds alone. A slab's gap and edges are those of the whole thin slab at its k-points, surface states and underside included, so they aren't the material's own. Where a molecule has no bound empty level, its LUMO is a state of its box. The dipole is the whole cell's, and is positive where its positive end is on top.", "in_order": [{"state": "the surface before the step", "is": "a minimum", "energy_eV": 0.0, "lengths_Å": {"H99–Cl101": 2.59, "Ta100–O98": 3.71, "O98–H99": 0.96, "Ta100–Cl101": 2.37}, "stiff_vibrations_per_cm": [3787], "bonded_neighbours_Å": {"O98": "H99 0.96, Si79 1.62", "H99": "O98 0.96", "Ta100": "O96 1.84, O97 1.89, Cl103 2.26, Cl102 2.32, Cl101 2.37", "Cl101": "Ta100 2.37"}, "bader_charges_e": {"O98": -1.45, "H99": 0.62, "Ta100": 2.8, "Cl101": -0.61}, "gap_eV": {"r²SCAN+rVV10": 4.23, "HSE06-D3(BJ)": 5.18}, "band_edges_from_the_vacuum_eV": {"r²SCAN+rVV10": {"highest_filled": -8.18, "lowest_empty": -3.95}, "HSE06-D3(BJ)": {"highest_filled": -8.83, "lowest_empty": -3.64}}, "dipole_e_Å": -0.56}, {"state": "the path's start", "is": "a minimum", "energy_eV": 0.0, "lengths_Å": {"H99–Cl101": 2.59, "Ta100–O98": 3.71, "O98–H99": 0.96, "Ta100–Cl101": 2.37}}, {"state": "the saddle", "is": "a saddle", "energy_eV": 1.13, "lengths_Å": {"H99–Cl101": 1.39, "Ta100–O98": 2.14, "O98–H99": 1.46, "Ta100–Cl101": 2.76}, "angles_deg": {"O98–H99–Cl101": 146, "Ta100–Cl101–H99": 62, "H99–O98–Ta100": 84, "Cl101–Ta100–O98": 66}, "imaginary_wavenumber_per_cm": 308, "stiff_vibrations_per_cm": [1734], "bonded_neighbours_Å": {"O98": "Si79 1.64, Ta100 2.14", "H99": "Cl101 1.39", "Ta100": "O96 1.86, O97 1.88, O98 2.14, Cl103 2.27, Cl102 2.37, Cl101 2.76", "Cl101": "H99 1.39, Ta100 2.76"}, "bader_charges_e": {"O98": -1.47, "H99": 0.46, "Ta100": 2.87, "Cl101": -0.47}, "gap_eV": {"r²SCAN+rVV10": 4.49, "HSE06-D3(BJ)": 5.5}, "dipole_e_Å": -0.69}, {"state": "the path's end", "is": "a minimum", "energy_eV": 0.65, "lengths_Å": {"H99–Cl101": 1.29, "Ta100–O98": 1.93, "O98–H99": 4.0, "Ta100–Cl101": 5.47}, "stiff_vibrations_per_cm": [2886], "bonded_neighbours_Å": {"O98": "Si79 1.64, Ta100 1.93", "H99": "Cl101 1.29", "Ta100": "O96 1.87, O97 1.91, O98 1.93, Cl103 2.26, Cl102 2.38", "Cl101": "H99 1.29"}, "bader_charges_e": {"O98": -1.44, "H99": 0.32, "Ta100": 2.88, "Cl101": -0.31}, "gap_eV": {"r²SCAN+rVV10": 4.47, "HSE06-D3(BJ)": 5.52}, "dipole_e_Å": -0.62}, {"state": "the surface after the step", "is": "a minimum", "lengths_Å": {"Ta100–O98": 1.93}, "bonded_neighbours_Å": {"O98": "Si79 1.65, Ta100 1.93", "Ta100": "O96 1.87, O97 1.91, O98 1.93, Cl103 2.26, Cl102 2.38"}, "bader_charges_e": {"O98": -1.43, "Ta100": 2.88}, "gap_eV": {"r²SCAN+rVV10": 4.55, "HSE06-D3(BJ)": 5.57}, "band_edges_from_the_vacuum_eV": {"r²SCAN+rVV10": {"highest_filled": -8.4, "lowest_empty": -3.86}, "HSE06-D3(BJ)": {"highest_filled": -9.12, "lowest_empty": -3.55}}, "dipole_e_Å": -0.6}, {"state": "the leaving gas", "is": "a molecule of HCl", "lengths_Å": {"H99–Cl101": 1.28}, "stiff_vibrations_per_cm": [2969], "bonded_neighbours_Å": {"H99": "Cl101 1.28", "Cl101": "H99 1.28"}, "bader_charges_e": {"H99": 0.29, "Cl101": -0.29}, "homo_lumo_gap_eV": {"r²SCAN+rVV10": 7.77, "HSE06-D3(BJ)": 8.29}}]}, "structures": {"about": "Positions in Å of the reacting groups and the atoms that hold them, with the vacuum along +z. The slab is periodic in its plane, so two bonded atoms may be printed a cell apart. The minima and saddles are r²SCAN+rVV10's.", "the path's start": "Si79 11.23 6.55 14.87; O96 8.11 5.14 15.59; O97 7.44 2.70 16.19; O98 11.38 5.23 15.79; H99 11.21 5.34 16.74; Ta100 8.09 4.18 17.17; Cl101 9.20 5.98 18.24; Cl102 9.83 2.83 17.90; Cl103 6.23 4.39 18.44", "the saddle": "Si79 11.11 6.58 14.83; O96 8.17 5.52 15.74; O97 8.32 2.87 15.90; O98 10.81 5.33 15.85; H99 10.91 5.97 17.16; Ta100 9.15 4.32 16.76; Cl101 10.25 6.30 18.34; Cl102 10.89 2.98 17.66; Cl103 7.77 4.23 18.57", "the path's end": "Si79 11.08 6.59 14.81; O96 8.17 5.38 15.62; O97 8.29 2.81 16.01; O98 10.79 5.31 15.80; H99 10.60 9.27 16.33; Ta100 9.35 4.29 16.59; Cl101 9.61 9.74 17.00; Cl102 11.02 2.90 17.53; Cl103 8.70 5.07 18.61"}, "notes_on_the_results": {"doubts": ["The step draws O97 and O98, which are to hold Ta100, from 4.7 to 3.5 Å apart. Its energies include any strain of that, and may be far lower at a closer pair."]}, "run_times": ["search for the lowest product with the learned potential PET-MAD and D3(BJ), 3 runs (103 to 107 atoms): 470 to 1,050 s each on 16 vCPUs (AMD EPYC).", "first guesses at the step's saddles with the learned potential PET-MAD and D3(BJ), 3 runs (103 to 107 atoms): 501 to 1,041 s each on 16 vCPUs (AMD EPYC).", "relaxations with a learned potential, and not DFT, 3 runs (101 to 105 atoms): 13 to 54 s each on one shared H100.", "checks of the proposed structures with the learned potential PET-MAD and D3(BJ), 4 runs (103 to 107 atoms): 36 to 167 s each on 8 vCPUs (AMD EPYC).", "r²SCAN+rVV10 relaxation in our DFT code, with the learned potential PET-MAD choosing the steps, 15 runs (101 to 105 atoms): 36 to 114 s each on 16 vCPUs (AMD EPYC, AMD EPYC 9755, Intel Xeon, Intel Xeon 6975P-C).", "r²SCAN+rVV10 single point in our DFT code, with a search for lower electronic states, 18 runs (101 to 105 atoms): 40 to 199 s each on 16 vCPUs (AMD EPYC, AMD EPYC 9R45, Intel Xeon).", "r²SCAN+rVV10 relaxation of a molecule in our DFT code, with the learned potential PET-MAD choosing the steps, 2 runs (2 to 6 atoms): 15 to 17 s each on 8 vCPUs (AMD EPYC).", "r²SCAN+rVV10 single point of a molecule in our DFT code, with a search for lower electronic states, 2 runs (2 to 6 atoms): 27 to 41 s each on 8 vCPUs (AMD EPYC, Intel Xeon).", "search for the step's paths with the learned potential PET-MAD and D3(BJ) (103 atoms): 4,380 s on 16 vCPUs (AMD EPYC).", "searches for saddles and their ends with a learned potential, and not DFT, 3 runs (103 atoms): 30 to 153 s each on one shared H100.", "turning groups about their bonds, with no energies: 2 s on 4 vCPUs (AMD EPYC).", "r²SCAN+rVV10 search for saddles and their ends in our DFT code, with the learned potential PET-MAD choosing the steps (103 atoms): 922 s on 16 vCPUs (Intel Xeon).", "rev-vdW-DF2 single point of a molecule in our DFT code, with a search for lower electronic states (2 atoms): 21 s on 8 vCPUs (AMD EPYC).", "RPBE single point of a molecule in our DFT code, with a search for lower electronic states (2 atoms): 12 s on 8 vCPUs (AMD EPYC).", "HSE06-D3(BJ) single point of a molecule in our DFT code, with a search for lower electronic states (2 atoms): 12 s on 8 vCPUs (AMD EPYC).", "ωB97M-V single point of a molecule in our DFT code, with a search for lower electronic states (2 atoms): 50 s on 8 vCPUs (AMD EPYC).", "rev-vdW-DF2 single point in our DFT code, with a search for lower electronic states (103 atoms): 56 s on 16 vCPUs (AMD EPYC).", "RPBE single point in our DFT code, with a search for lower electronic states (103 atoms): 35 s on 16 vCPUs (Intel Xeon).", "HSE06-D3(BJ) single point in our DFT code, with a search for lower electronic states (103 atoms): 429 s on 16 vCPUs (Intel Xeon).", "ωB97M-V single point in our DFT code, with a search for lower electronic states (103 atoms): 1,086 s on 16 vCPUs (AMD EPYC).", "rev-vdW-DF2 single points on 3 structures in our DFT code, with a search for lower electronic states (103 atoms): 163 s on 16 vCPUs (Intel Xeon).", "RPBE single points on 3 structures in our DFT code, with a search for lower electronic states (103 atoms): 70 s on 16 vCPUs (AMD EPYC).", "HSE06-D3(BJ) single points on 3 structures in our DFT code, with a search for lower electronic states (103 atoms): 476 s on 16 vCPUs (AMD EPYC).", "ωB97M-V single points on 3 structures in our DFT code, with a search for lower electronic states (103 atoms): 2,960 s on 16 vCPUs (AMD EPYC).", "r²SCAN+rVV10 force constants by finite differences in our DFT code, 4 runs (101 to 103 atoms): 301 to 772 s each on 16 vCPUs (AMD EPYC, Intel Xeon).", "r²SCAN+rVV10 force constants by finite differences in our DFT code (2 atoms): 71 s on 8 vCPUs (Intel Xeon)."]}